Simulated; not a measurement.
{"formula": "PbF2", "space_group": "Fm-3m", "property": "the elastic constants, and the bulk, shear and Young's moduli", "method": {"name": "small strains, starting from the crystal as relaxed in BEEF-vdW", "program": "VASP 6.6.1", "run_in": "BEEF-vdW", "as_run": ["VASP strained the relaxed crystal, in BEEF-vdW."], "in_general": "The cell is strained slightly along each independent direction, its atoms are relaxed, and the elastic constants are read from the stresses, in the ground state's own method and magnetic order. The moduli are Hill's means for a dense polycrystal at 0 K. They say how a perfect crystal gives at first, and nothing of when it yields or breaks. Our DFT code, VASP or ABINIT gives the forces and stresses, and our own scripts fit the constants to them. Outside our DFT code they also relax the atoms, and they correct VASP's stress for its cutoff."}, "notes": ["VASP strained the relaxed crystal, in BEEF-vdW."], "values": {"bulk_modulus_in_GPa": 61, "shear_modulus_in_GPa": 22, "Young's_modulus_in_GPa": 58}, "structure": {"cell": {"a": 6.06}, "sites": [["Pb", "4a", 0, 0, 0], ["F", "8c", 0.25, 0.25, 0.25]], "relaxed_in": "BEEF-vdW", "starting_structure": "a measured one from the Crystallography Open Database"}, "notes_on_the_results": {"notes": ["Elastic constants in GPa (atoms relaxed under strains of about 1%): C₁₁ = 96.3, C₁₂ = 42.8, C₄₄ = 19.1.", "A polycrystal, by Hill's mean: bulk modulus 60.7 GPa, shear modulus 21.8 GPa, Young's modulus 58.5 GPa, Poisson's ratio 0.34."]}, "run_times": {"this_calculation": ["The learned potential PET-OMat, finite-difference Hessian to precondition DFT's relaxation, 2 runs (3 atoms): 9 s each on 4 vCPUs (AMD EPYC).", "VASP, BEEF-vdW relaxation in a fixed cell for the elastic constants, 2 runs (3 atoms, 7×7×7 k-mesh, 3 steps): 62 to 63 s each on 16 vCPUs (AMD EPYC).", "Together these used 35 vCPU-minutes."]}}